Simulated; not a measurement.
{"formula": "Ti2MnIr2AuGa2", "space_group": "Pmm2", "property": "orbital make-up of the electronic states", "method": {"name": "r²SCAN, with Löwdin's projections of the states", "program": "our DFT code", "known_error": "In our tests on 61 crystals, our DFT code and VASP agreed within 0.05 eV on a centre and 1 point on a share nine times in ten, but another choice of orbitals often changes a share by 10 to 60% of itself, and typically moves a centre by 0.1 eV, or by 0.3 for an early metal's d and 0.7 for a metal's p."}, "notes": ["Our DFT code projects the states on free atoms' orbitals, made orthogonal by Löwdin's method, and our own script averages over energy, so counts and shares are approximate.", "A shell's centre is the mean energy of the middle 80% of its filled states, over all its element's atoms, and its marks are the means around their 10% and 90% points. Its count includes its share of the bonds, so a formally empty shell has one too.", "Energies are from the Fermi level, and states are counted down to −12 eV, or −17 for Ti 3d, Ga 4s and Ga 4p. A shell may have gaps between its marks, so its centre is a mean and needn't be a level. Weight in a distant band can pull a mark far out, and the centre too.", "Densities of states are of both spins, and are converged to about 5%, except beside narrow peaks and in dips. Those at the Fermi level are averaged over about 0.1 eV, so beside a steep edge they take in its tail.", "The rest of the states lies in shells that aren't named, such as most elements' outer s, or in no orbital, as between the atoms. Most metals' empty p shells aren't projected on, so their neighbours' counts and shares take in part of that weight.", "These states are calculated without spin–orbit coupling, which would split Au 5d and Ir 5d.", "The remaining notes are on the crystal's structure and ground state.", "r²SCAN can give a metal moments that are too large, or that the real one lacks, and can choose the wrong order."], "values": {"filled_shells": {"Ti 3d": {"electrons_per_atom": 2.9, "centre_eV": -2.48, "lower_mark_eV": -5.9, "upper_mark_eV": -0.5}, "Mn 3d": {"electrons_per_atom": 5.7, "centre_eV": -2.69, "lower_mark_eV": -4.6, "upper_mark_eV": -0.8}, "Ir 5d": {"electrons_per_atom": 8.1, "centre_eV": -3.31, "lower_mark_eV": -5.6, "upper_mark_eV": -1.6}, "Au 5d": {"electrons_per_atom": 9.5, "centre_eV": -5.95, "lower_mark_eV": -7.1, "upper_mark_eV": -3.5}, "Ga 4s": {"electrons_per_atom": 1.2, "centre_eV": -7.72, "lower_mark_eV": -9.6, "upper_mark_eV": -2.6}, "Ga 4p": {"electrons_per_atom": 2.6, "centre_eV": -4.0, "lower_mark_eV": -7.1, "upper_mark_eV": -1.0}}, "states_at_the_fermi_level_per_eV_per_atom": 0.24, "mean_states_per_eV_per_atom_in_ranges_from_the_fermi_level": {"−1.5 to 0 eV": 0.5, "−0.3 to 0 eV": 0.29, "0 to 0.3 eV": 0.4, "0 to 1.5 eV": 0.78}, "shares_at_the_fermi_level_percent": {"Ti 3d": 35, "Ir 5d": 22, "Mn 3d": 18, "Ga 4p": 11, "Au 5d": 4, "Ga 4s": 1, "the rest": 10}, "states_at_the_fermi_level_per_eV_per_atom_of_its_element": {"Ti 3d": 0.33, "Mn 3d": 0.34, "Ir 5d": 0.21, "Au 5d": 0.078, "Ga 4s": 0.009, "Ga 4p": 0.11}}, "structure": {"cell": {"a": 3.867, "b": 4.108, "c": 7.446}, "sites": [["Ti", "1a", 0, 0, 0], ["Ti", "1d", 0.5, 0.5, 0.492], ["Mn", "1b", 0, 0.5, 0.2498], ["Ir", "1b", 0, 0.5, 0.7698], ["Ir", "1c", 0.5, 0, 0.2302], ["Au", "1c", 0.5, 0, 0.7313], ["Ga", "1a", 0, 0, 0.4746], ["Ga", "1d", 0.5, 0.5, 0.0088]], "relaxed_in": "r²SCAN", "starting_structure": "a calculated one from the Open Quantum Materials Database"}, "ground_state": {"method": "r²SCAN", "program": "our DFT code", "energy_above_hull_meV_per_atom": 150, "magnetic_order": "antiferromagnetic"}, "notes_on_the_results": {"notes": ["Within 1.5 eV of the Fermi level the density of states, per eV and atom and averaged over about 0.1 eV, is highest (1.19) at +1.40 eV. Within 1.5 eV of the Fermi level it is lowest (0.24) at the Fermi level.", "The remaining notes are on the crystal's structure and ground state.", "The crystal's relaxation began in space group P-4m2 with 8 atoms in the primitive cell, and didn't keep that symmetry."]}, "run_times": {"this_property": ["Our DFT code, r²SCAN single point with density of states (16 atoms, 225 k-points, 1,377-point k-mesh for the density of states, spin-polarised): 2.0 min on 16 vCPUs (AMD EPYC)."]}}